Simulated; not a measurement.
{"formula": "InAlP2", "space_group": "I-42d", "property": "Pockels effect", "method": {"name": "r²SCAN perturbation theory for χ⁽²⁾, the Raman tensors, the Born charges and the vibrations at Γ, in a clamped cell at 0 K and at low optical frequency", "program": "The DFT code, with our own scripts for combining those by Veithen, Gonze and Ghosez's formula", "known_error": "In our tests on ten bulk crystals with gaps over 1.5 eV in r²SCAN, a main entry was typically 16% from the measured one and 0.6 to 1.3 times it, but three or four times off against films of AlN and GaN, and other entries were rougher."}, "notes": ["r is in Voigt's notation, with x, y and z along a, b and c. Symmetry gives the entries that aren't listed, and all change sign in the inverted crystal.", "Each largest value is over all polarisations of the light and directions of the field. The field's sense, which isn't given, is the one that makes r positive, and its parts' signs follow that.", "A field E changes the refractive index n by −n³rE/2.", "The remaining notes are on the crystal's structure and ground state.", "The gap in r²SCAN is typically 20 to 30% too narrow, by our tests."], "caution": "Some of these results are doubtful; see the notes after them.", "structure": {"cell": {"a": 5.691, "c": 11.327}, "sites": [["In", "4a", 0, 0, 0], ["Al", "4b", 0, 0, 0.5], ["P", "8d", 0.2773, 0.25, 0.125]], "relaxed_in": "r²SCAN", "starting_structure": "a calculated one from the Alexandria database"}, "values": {"largest_r_pm_per_V": 1.93, "largest_n3r_pm_per_V": 47.1, "largest_n3r_over_the_permittivity_along_the_field_pm_per_V": 4.29, "of_the_largest_r": {"light_polarised": "at θ = 57° from z and φ = 45° from x", "field": "at θ = 51° from z and φ = 45° from x", "electrons_part_pm_per_V": 2.35, "ions_part_pm_per_V": -0.41, "clamped_permittivity_along_the_field": 11.0, "vibrations_that_give_most": [{"frequency_cm-1": 324, "part_pm_per_V": -0.3, "kinetic_energy": "85% on P and 11% on In"}, {"frequency_cm-1": 125, "part_pm_per_V": 0.16, "kinetic_energy": "36% on Al, 32% on In and 31% on P"}, {"frequency_cm-1": 312, "part_pm_per_V": -0.13, "kinetic_energy": "86% on P and 14% on In"}]}, "r_pm_per_V": {"r63": -1.75, "r41": -1.64}, "electrons_parts_pm_per_V": {"r63": -2.0, "r41": -2.06}, "ions_parts_pm_per_V": {"r63": 0.25, "r41": 0.42}, "refractive_indices_for_light_polarised": {"across c": 2.913, "along c": 2.866}}, "measured": ["Measured on AlInP2 (alloy, F-43m): refractive index 2.9251 (film, at 1735.21 nm, spectroscopic ellipsometry at 1.735 µm)."], "ground_state": {"method": "r²SCAN", "program": "dft", "energy_above_hull_meV_per_atom": 0, "magnetic_order": "none"}, "notes_on_the_results": {"notes": ["The electrons' response keeps r²SCAN's own gap, which is about 2.0 eV on its k-mesh, though a mesh can miss the band edges. The cell is clamped, as above its acoustic resonances, so the part that a piezoelectric strain adds is left out.", "The product n³r is largest for about the same light and field as r.", "The ratio of n³r to the clamped permittivity along the field is largest for about the same light and field as r.", "The k-points, the basis and the real-space grids leave an error of up to about 34% of the largest entry of χ⁽²⁾ or of the Raman tensors. That is the program's own bound, whose part from the k-points was 2 to 25 times the true error in our tests."]}, "run_times": {"this_property": ["r²SCAN DFPT Raman tensors and χ⁽²⁾ with their ground state, 2 runs (8 atoms, 6×6×6 k-mesh for the field's response in a reduced basis): 4.7 min (4×4×4 k-mesh) and 6.2 min (6×6×6 k-mesh) on 16 vCPUs.", "r²SCAN DFPT Γ-point phonons, permittivity and Born charges with their ground state (8 atoms, 75 k-points, 144-point k-mesh for the field's response in a reduced basis): 65 s on 16 vCPUs (AMD EPYC).", "Together these used 3.2 vCPU-hours."]}}